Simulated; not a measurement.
{"formula": "RaCo2N2", "space_group": "I4/mcm", "property": "orbital make-up of the electronic states", "method": {"name": "r²SCAN, with Löwdin's projections of the states", "program": "our DFT code", "known_error": "In our tests on 61 crystals, our DFT code and VASP agreed within 0.05 eV on a centre and 1 point on a share nine times in ten, but another choice of orbitals often changes a share by 10 to 60% of itself, and typically moves a centre by 0.1 eV, or by 0.3 for an early metal's d and 0.7 for a metal's p."}, "notes": ["Our DFT code projects the states on free atoms' orbitals, made orthogonal by Löwdin's method, and our own script averages over energy, so counts and shares are approximate.", "A shell's centre is the mean energy of the middle 80% of its filled states, over all its element's atoms, and its marks are the means around their 10% and 90% points. Its count includes its share of the bonds, so a formally empty shell has one too.", "What a shell has below the lowest energy that is counted, as in the 2s bands of N, O and F, is left out, so its count can be short.", "Energies are from the Fermi level, and states are counted down to −12 eV. A shell may have gaps between its marks, so its centre is a mean and needn't be a level. Weight in a distant band can pull a mark far out, and the centre too.", "Densities of states are of both spins, and are converged to about 5%, except beside narrow peaks and in dips. Those at the Fermi level are averaged over about 0.1 eV, so beside a steep edge they take in its tail.", "The rest of the states lies in shells that aren't named, such as most elements' outer s, or in no orbital, as between the atoms. Most metals' empty p shells aren't projected on, so their neighbours' counts and shares take in part of that weight.", "The empty d shell of Ra is projected on for the shares, and not for the counts.", "The d shell of Ra is wide enough to take in part of the neighbours' states, so its weight at the Fermi level can be too high.", "The values leave out spin–orbit coupling.", "The remaining notes are on the crystal's structure and ground state.", "Nearly all the compounds of Ra from which the hull is built are copies of like elements' compounds, so a missing competing phase is likelier than usual.", "r²SCAN puts the magnetic metals Cr, Fe and Co too low in energy beside many of their compounds, so this crystal's energy above the hull may be too high."], "caution": "The crystal's structure or ground state is in some doubt; see the notes after the results.", "structure": {"cell": {"a": 6.069, "c": 9.389}, "sites": [["Ra", "4a", 0, 0, 0.25], ["Co", "8h", 0.1317, 0.6317, 0], ["N", "8h", 0.336, 0.836, 0]], "relaxed_in": "r²SCAN", "starting_structure": "a guess, made by putting other elements into another crystal's structure, with its cell estimated from like compounds, by learned potentials and a fit to DFT's volumes"}, "values": {"filled_shells": {"Co 3d": {"electrons_per_atom": 7.6, "centre_eV": -2.3, "lower_mark_eV": -5.7, "upper_mark_eV": -0.8}, "N 2p": {"electrons_per_atom": 4.3, "centre_eV": -5.11, "lower_mark_eV": -6.8, "upper_mark_eV": -2.4}}, "states_at_the_fermi_level_per_eV_per_atom": 0.21, "mean_states_per_eV_per_atom_in_ranges_from_the_fermi_level": {"−1.5 to 0 eV": 0.87, "−0.3 to 0 eV": 0.31, "0 to 0.3 eV": 0.16, "0 to 1.5 eV": 0.52}, "shares_at_the_fermi_level_percent": {"Co 3d": 62, "N 2p": 17, "Ra 6d": 16, "the rest": 6}, "states_at_the_fermi_level_per_eV_per_atom_of_its_element": {"Ra 6d": 0.17, "Co 3d": 0.32, "N 2p": 0.088}}, "ground_state": {"method": "r²SCAN", "program": "our DFT code", "energy_above_hull_meV_per_atom": 22, "magnetic_order": "antiferromagnetic"}, "notes_on_the_results": {"notes": ["Within 1.5 eV of the Fermi level the density of states, per eV and atom and averaged over about 0.1 eV, is highest (1.96) at −1.30 eV. It stays above half of that from −2.33 to −1.12 eV, which reaches beyond those 1.5 eV. Within 1.5 eV of the Fermi level it is lowest (0.14) at +0.10 eV.", "The remaining notes are on the crystal's structure and ground state.", "DFT often gives a metal weak moments that the real one lacks, so this one's may not be real.", "In its magnetic order, a distortion strains the crystal by up to 0.5% and shifts atoms by up to 0.03 Å, which is averaged out in the structure that is given."]}, "run_times": {"this_property": ["Our DFT code, r²SCAN single point with density of states, 2 runs (20 atoms, 144 k-points, 847-point k-mesh for the density of states, spin-polarised): 54 to 58 s each on 16 vCPUs (AMD EPYC).", "Of these, the runs added for the analysis of the shells (methods run: r²SCAN) used 14 vCPU-minutes.", "Of these, the runs added for the analysis of the Fermi level (methods run: r²SCAN) used 15 vCPU-minutes.", "A calculation may also rest on runs that weren't added for it."]}}